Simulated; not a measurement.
{"formula": "Mg2Pt3In2", "space_group": "R-3m", "property": "orbital make-up of the electronic states", "method": {"name": "r²SCAN, with Löwdin's projections of the states", "program": "our DFT code", "known_error": "In our tests on 61 crystals, our DFT code and VASP agreed within 0.05 eV on a centre and 1 point on a share nine times in ten, but another choice of orbitals often changes a share by 10 to 60% of itself, and typically moves a centre by 0.1 eV, or by 0.3 for an early metal's d and 0.7 for a metal's p."}, "notes": ["Our DFT code projects the states on free atoms' orbitals, made orthogonal by Löwdin's method, and our own script averages over energy, so counts and shares are approximate.", "A shell's centre is the mean energy of the middle 80% of its filled states, over all its element's atoms, and its marks are the means around their 10% and 90% points. Its count includes its share of the bonds, so a formally empty shell has one too.", "Energies are from the Fermi level, and states are counted down to −12 eV, or −17 for In 5s and In 5p. A shell may have gaps between its marks, so its centre is a mean and needn't be a level. Weight in a distant band can pull a mark far out, and the centre too.", "Densities of states are of both spins, and are converged to about 5%, except beside narrow peaks and in dips. Those at the Fermi level are averaged over about 0.1 eV, so beside a steep edge they take in its tail.", "The rest of the states lies in shells that aren't named, such as most elements' outer s, or in no orbital, as between the atoms. Most metals' empty p shells aren't projected on, so their neighbours' counts and shares take in part of that weight.", "These states are calculated without spin–orbit coupling, which would split In 5p and Pt 5d."], "values": {"filled_shells": {"Pt 5d": {"electrons_per_atom": 9.2, "centre_eV": -3.32, "lower_mark_eV": -4.9, "upper_mark_eV": -1.9}, "In 5s": {"electrons_per_atom": 1.2, "centre_eV": -6.37, "lower_mark_eV": -9.0, "upper_mark_eV": -1.7}, "In 5p": {"electrons_per_atom": 2.4, "centre_eV": -3.78, "lower_mark_eV": -7.2, "upper_mark_eV": -0.6}}, "states_at_the_fermi_level_per_eV_per_atom": 0.23, "mean_states_per_eV_per_atom_in_ranges_from_the_fermi_level": {"−1.5 to 0 eV": 0.35, "−0.3 to 0 eV": 0.28, "0 to 0.3 eV": 0.2, "0 to 1.5 eV": 0.26}, "shares_at_the_fermi_level_percent": {"In 5p": 39, "Pt 5d": 28, "In 5s": 6, "the rest": 26}, "states_at_the_fermi_level_per_eV_per_atom_of_its_element": {"Pt 5d": 0.15, "In 5s": 0.049, "In 5p": 0.32}}, "structure": {"cell": {"a": 4.549, "c": 21.608}, "sites": [["Mg", "6c", 0, 0, 0.1301], ["Pt", "3a", 0, 0, 0], ["Pt", "6c", 0, 0, 0.254], ["In", "6c", 0, 0, 0.3859]], "relaxed_in": "r²SCAN", "starting_structure": "a calculated one from the Alexandria database"}, "ground_state": {"method": "r²SCAN", "program": "our DFT code", "energy_above_hull_meV_per_atom": 72, "magnetic_order": "none"}, "notes_on_the_results": {"notes": ["Within 1.5 eV of the Fermi level the density of states, per eV and atom and averaged over about 0.1 eV, is highest (0.40) at −0.50 eV. Within 1.5 eV of the Fermi level it is lowest (0.19) at +0.25 eV."]}, "run_times": {"this_property": ["Our DFT code, r²SCAN single point with density of states (7 atoms, 9×9×9 k-mesh, 17×17×17 k-mesh for the density of states): 19 s on 16 vCPUs (AMD EPYC)."]}}